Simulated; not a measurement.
{"material": "PtAl₂ on 3C-SiC(110)", "family": "contacts to silicon carbide", "design": {"semiconductor": "3C-SiC", "face": "(110)", "contact": "PtAl2"}, "name": "PtAl₂ on 3C-SiC(110)", "semiconductor": "3C-SiC", "semiconductor_face": "(110)", "contact": "PtAl2", "contact_structure": "relaxed from COD 9009032", "contact_space_group": "Fm-3m", "spin": "none, so any magnetic order is left out", "terminating_element": null, "segregated_element": null, "method": "Periodic cells of alternating semiconductor and contact, each with two interfaces and its own orientation of the contact, which takes the strain. The learned potential PET-MAD chose each cell's endings and arrangement. Our DFT code then relaxed all but the semiconductor's middle in r²SCAN (PAW, 480 eV). A barrier joins r²SCAN's Fermi level to the bulk's HSE06 band edges through the electrostatic potential in that middle, with spin–orbit coupling in the valence edge. It and the interface energy are means of the cell's two interfaces. The interface energy is against the bulk semiconductor and the strained contact, whose strain energy is the learned potential's, at the chemical potentials given, which are in the middle of any range that is left free, and against the pure element for any added atoms. That with no reservoir has each cell at the potentials that favour it least, of those that the two crystals allow. A relaxation has settled once its forces are under 0.12 eV/Å and the next step promises under 0.03 eV, or once they are under 0.35 eV/Å and two steps have gained under 0.03 eV.", "check_against_measurements": {"summary": "This method failed its comparison with measurements on such contacts. Against 8 published barriers of cleanly laid or reacted contacts on bare 6H-SiC, it was 0.39 eV off (root mean square), and 0.18 eV too high on average. Seven more, on oxygen-covered 3C-SiC, were 0.71 eV too low. Over all 15, the difference between two contacts was 0.51 eV off, which is worse than the 0.41 eV of predicting none, and had the right sign in only 12 of 23 pairs that differ by 0.2 eV or more. Most compounds, and interface energies, are unchecked. The calculated gaps are 0.11 to 0.14 eV under the measured ones in Hara's thesis (Kyoto University). So these values are this method's, and aren't known to be a real contact's.", "properties": {}}, "notes": ["with one cell, the barrier is that of the arrangement found, and another search could give a different one", "every interface is clean and at 0 K; the search lets the outer 3 to 4 Å of each crystal mix, which for a reactive metal can take up most or all of the contact, as that may be only 11 Å thick", "the search is short and can miss the lowest arrangement, and the barriers have no image lowering or band bending", "the k-mesh is shifted to leave out the zone's centre, so states at a band's very edge aren't sampled; a negative barrier means that the Fermi level lies in the band, and its size is rough", "VASP supplied the band edges' small steps from the k-mesh to the true extrema, and the spin–orbit shift"], "electron_barrier_eV": 0.94, "hole_barrier_eV": 1.29, "hse06_band_gap_eV": 2.22, "interface_energy_J_per_m2": 1.69, "interface_energy_with_no_reservoir_J_per_m2": 2.23, "values_are": "means over the cells", "cells_without_a_result": 0, "barrier_standard_error_eV": 0.27, "barrier_standard_error_is": "from the 0.27 eV by which such a contact's cells usually scatter", "chemical_potentials_against_the_elements_eV": {"Si": -0.36, "C": -0.36, "Pt": -1.45, "Al": -0.73}, "cells": [{"contact_face": "(110)", "contact_strains_percent": [4.3, 4.3], "area_angstrom2": 53.6, "formula": "C52Al29Pt17Si52", "electron_barrier_eV": 0.94, "hole_barrier_eV": 1.29, "interface_energy_J_per_m2": 1.69, "k_mesh": [4, 4, 1], "largest_force_eV_per_angstrom": 0.114, "relaxation_settled": true, "thickest_mixed_layer_angstrom": 0.0, "contact_atoms": 46, "contact_atoms_over_3.6_angstrom_from_the_semiconductors": 30, "structure_from_the_learned_potential": {"lattice_angstrom": [[6.157, 4.354, 0.0], [-6.157, 4.354, 0.0], [-0.003, -0.067, 35.01]], "species": ["Al", "Al", "Al", "Al", "Pt", "Pt", "Pt", "Pt", "Pt", "Pt", "Al", "Al", "Al", "Al", "Si", "Si", "Si", "Si", "C", "C", "C", "C", "Si", "Si", "Si", "Si", "C", "C", "C", "C", "Si", "Si", "C", "C", "C", "C", "Si", "Si", "Si", "C", "Si", "C", "Si", "C", "Si", "C", "Si", "C", "Si", "C", "Si", "C", "Si", "C", "Si", "C", "Si", "C", "Si", "C", "Si", "C", "Si", "C", "Si", "C", "Si", "C", "Si", "C", "Si", "C", "Si", "C", "Si", "C", "Si", "C", "Si", "C", "Si", "C", "Si", "C", "Si", "C", "Si", "C", "Si", "C", "Si", "C", "Si", "C", "Si", "C", "Si", "C", "Si", "C", "Si", "C", "C", "Si", "Si", "C", "C", "C", "Si", "Si", "Si", "C", "C", "C", "C", "Si", "Si", "Si", "Al", "Al", "Al", "Al", "Al", "Pt", "Pt", "Pt", "Pt", "Pt", "Al", "Al", "Al", "Al", "Al", "Al", "Al", "Al", "Pt", "Pt", "Al", "Al", "Al", "Al", "Pt", "Pt", "Al", "Al", "Al", "Al", "Pt", "Pt"], "cartesian_positions_angstrom": [[-4.655, 3.725, -14.359], [1.503, 3.724, -14.356], [-1.502, 3.726, -14.355], [4.656, 3.726, -14.358], [0.002, 5.872, -14.244], [0.002, 1.518, -14.242], [-3.081, 3.695, -12.342], [3.08, 3.694, -12.342], [0.001, 3.643, -12.295], [0.0, 7.995, -12.295], [1.562, 5.983, -11.885], [1.563, 1.63, -11.886], [-1.566, 5.986, -11.885], [-1.567, 1.633, -11.886], [-0.0, 4.382, -10.004], [-0.0, 0.028, -10.004], [-3.079, 4.399, -9.965], [3.078, 4.4, -9.965], [-1.539, 1.078, -9.958], [1.538, 5.431, -9.957], [-1.54, 5.431, -9.957], [1.539, 1.078, -9.957], [1.538, 2.182, -8.484], [-1.537, 2.183, -8.485], [-1.538, 6.536, -8.484], [1.538, 6.537, -8.484], [-0.001, 7.611, -8.477], [-0.0, 3.258, -8.477], [3.078, 3.253, -8.471], [-3.079, 3.252, -8.47], [-0.0, 0.002, -6.939], [-0.0, 4.356, -6.938], [1.539, 1.092, -6.928], [-1.54, 5.445, -6.928], [-1.54, 1.092, -6.929], [1.539, 5.445, -6.928], [3.079, 4.358, -6.933], [-3.079, 4.358, -6.933], [1.539, 6.53, -5.394], [0.0, 3.267, -5.39], [-1.539, 6.53, -5.393], [-3.078, 3.266, -5.388], [-1.538, 2.176, -5.394], [3.078, 3.266, -5.388], [1.539, 2.176, -5.393], [0.0, 7.62, -5.39], [-3.079, 4.354, -3.848], [1.539, 5.442, -3.848], [0.0, 0.0, -3.848], [-1.539, 5.442, -3.848], [0.0, 4.354, -3.848], [-1.539, 1.088, -3.848], [3.079, 4.354, -3.848], [1.539, 1.088, -3.848], [-1.539, 6.531, -2.309], [-3.079, 3.265, -2.309], [1.539, 2.177, -2.309], [0.0, 7.619, -2.309], [1.539, 6.531, -2.309], [0.0, 3.265, -2.309], [-1.539, 2.177, -2.309], [3.079, 3.265, -2.309], [-6.157, 4.354, -0.77], [-1.539, 5.442, -0.77], [3.079, 4.354, -0.77], [1.539, 1.088, -0.77], [-3.079, 4.354, -0.77], [1.539, 5.442, -0.77], [0.0, 4.354, -0.77], [-1.539, 1.088, -0.77], [1.539, 2.177, 0.77], [0.0, 7.619, 0.77], [-1.539, 2.177, 0.77], [3.079, 3.265, 0.77], [-1.539, 6.531, 0.77], [-3.079, 3.265, 0.77], [1.539, 6.531, 0.77], [0.0, 3.265, 0.77], [3.079, 4.354, 2.309], [1.539, 1.088, 2.309], [0.0, 4.354, 2.309], [-1.539, 1.088, 2.309], [-6.157, 4.354, 2.309], [-1.539, 5.442, 2.309], [-3.079, 4.354, 2.309], [1.539, 5.442, 2.309], [-1.539, 2.177, 3.848], [3.079, 3.265, 3.848], [1.539, 6.531, 3.848], [0.0, 3.265, 3.848], [1.539, 2.177, 3.848], [0.0, 7.619, 3.848], [-1.539, 6.531, 3.848], [-3.079, 3.265, 3.848], [-0.0, 4.355, 5.388], [-1.541, 1.089, 5.39], [-3.075, 4.357, 5.392], [1.537, 5.446, 5.383], [3.075, 4.357, 5.392], [-4.617, 5.443, 5.39], [-0.0, 0.003, 5.398], [-1.538, 5.446, 5.382], [-0.0, 3.253, 6.924], [-1.538, 6.544, 6.932], [1.538, 6.544, 6.932], [-3.071, 3.25, 6.926], [3.072, 3.25, 6.926], [0.0, 7.616, 6.936], [1.538, 2.17, 6.957], [-1.537, 2.17, 6.957], [0.001, 4.414, 8.395], [-1.539, 5.447, 8.41], [1.54, 5.445, 8.41], [4.617, 5.412, 8.433], [-4.615, 5.413, 8.434], [-3.059, 4.382, 8.429], [3.061, 4.381, 8.429], [0.001, 0.014, 8.486], [-1.64, 6.124, 10.292], [1.652, 6.116, 10.294], [-1.693, 1.36, 10.417], [1.701, 1.365, 10.417], [-0.002, 3.626, 10.73], [-2.858, 3.66, 10.791], [2.861, 3.662, 10.794], [0.007, 7.958, 10.795], [0.001, 1.577, 12.499], [-0.0, 5.684, 12.532], [4.569, 3.668, 12.729], [-4.562, 3.666, 12.732], [-1.502, 3.642, 12.923], [1.499, 3.64, 12.922], [1.561, 5.835, 14.691], [1.562, 1.454, 14.696], [-1.56, 1.455, 14.698], [-1.56, 5.835, 14.693], [3.124, 3.641, 14.76], [-3.119, 3.64, 14.764], [4.718, 3.646, 16.745], [-1.457, 3.644, 16.715], [-4.717, 3.647, 16.746], [1.461, 3.645, 16.713], [0.002, 5.817, 16.717], [0.002, 1.473, 16.719], [1.579, 5.819, 18.74], [1.577, 1.472, 18.742], [-1.577, 1.472, 18.74], [-1.578, 5.82, 18.739], [3.077, 3.638, 18.715], [-3.076, 3.638, 18.716]]}, "structure_relaxed_in_r2scan": {"lattice_angstrom": [[6.157, 4.354, 0.0], [-6.157, 4.354, 0.0], [0.0, -0.081, 34.966]], "species": ["Al", "Al", "Al", "Al", "Pt", "Pt", "Pt", "Pt", "Pt", "Pt", "Al", "Al", "Al", "Al", "Si", "Si", "Si", "Si", "C", "C", "C", "C", "Si", "Si", "Si", "Si", "C", "C", "C", "C", "Si", "Si", "C", "C", "C", "C", "Si", "Si", "Si", "C", "Si", "C", "Si", "C", "Si", "C", "Si", "C", "Si", "C", "Si", "C", "Si", "C", "Si", "C", "Si", "C", "Si", "C", "Si", "C", "Si", "C", "Si", "C", "Si", "C", "Si", "C", "Si", "C", "Si", "C", "Si", "C", "Si", "C", "Si", "C", "Si", "C", "Si", "C", "Si", "C", "Si", "C", "Si", "C", "Si", "C", "Si", "C", "Si", "C", "Si", "C", "Si", "C", "Si", "C", "C", "Si", "Si", "C", "C", "C", "Si", "Si", "Si", "C", "C", "C", "C", "Si", "Si", "Si", "Al", "Al", "Al", "Al", "Al", "Pt", "Pt", "Pt", "Pt", "Pt", "Al", "Al", "Al", "Al", "Al", "Al", "Al", "Al", "Pt", "Pt", "Al", "Al", "Al", "Al", "Pt", "Pt", "Al", "Al", "Al", "Al", "Pt", "Pt"], "cartesian_positions_angstrom": [[-4.687, 3.74, -14.329], [1.47, 3.733, -14.322], [-1.47, 3.734, -14.322], [4.688, 3.74, -14.329], [0.001, 5.889, -14.223], [0.001, 1.536, -14.212], [-3.084, 3.733, -12.348], [3.084, 3.733, -12.348], [0.0, 3.67, -12.282], [0.0, 8.017, -12.284], [1.564, 6.01, -11.856], [1.564, 1.661, -11.857], [-1.564, 6.01, -11.856], [-1.565, 1.661, -11.857], [-0.0, 4.382, -9.986], [0.0, 0.03, -9.988], [-3.079, 4.407, -9.948], [3.079, 4.407, -9.948], [-1.541, 1.065, -9.948], [1.541, 5.417, -9.946], [-1.542, 5.417, -9.946], [1.541, 1.065, -9.948], [1.538, 2.179, -8.467], [-1.538, 2.179, -8.467], [-1.538, 6.532, -8.468], [1.538, 6.533, -8.468], [-0.0, 7.601, -8.482], [0.0, 3.247, -8.479], [3.079, 3.245, -8.478], [-3.079, 3.245, -8.478], [-0.0, 0.001, -6.935], [0.0, 4.355, -6.934], [1.539, 1.086, -6.927], [-1.539, 5.44, -6.927], [-1.539, 1.087, -6.927], [1.539, 5.44, -6.928], [3.079, 4.358, -6.93], [-3.079, 4.359, -6.93], [1.538, 6.528, -5.388], [-0.0, 3.263, -5.394], [-1.538, 6.528, -5.388], [-3.079, 3.262, -5.394], [-1.539, 2.174, -5.388], [3.079, 3.261, -5.394], [1.538, 2.175, -5.388], [0.001, 7.617, -5.394], [-3.079, 4.354, -3.848], [1.539, 5.442, -3.848], [0.0, 0.0, -3.848], [-1.539, 5.442, -3.848], [0.0, 4.354, -3.848], [-1.539, 1.088, -3.848], [3.079, 4.354, -3.848], [1.539, 1.088, -3.848], [-1.539, 6.531, -2.309], [-3.079, 3.265, -2.309], [1.539, 2.177, -2.309], [0.0, 7.619, -2.309], [1.539, 6.531, -2.309], [0.0, 3.265, -2.309], [-1.539, 2.177, -2.309], [3.079, 3.265, -2.309], [-6.157, 4.354, -0.77], [-1.539, 5.442, -0.77], [3.079, 4.354, -0.77], [1.539, 1.088, -0.77], [-3.079, 4.354, -0.77], [1.539, 5.442, -0.77], [0.0, 4.354, -0.77], [-1.539, 1.088, -0.77], [1.539, 2.177, 0.77], [0.0, 7.619, 0.77], [-1.539, 2.177, 0.77], [3.079, 3.265, 0.77], [-1.539, 6.531, 0.77], [-3.079, 3.265, 0.77], [1.539, 6.531, 0.77], [0.0, 3.265, 0.77], [3.079, 4.354, 2.309], [1.539, 1.088, 2.309], [0.0, 4.354, 2.309], [-1.539, 1.088, 2.309], [-6.157, 4.354, 2.309], [-1.539, 5.442, 2.309], [-3.079, 4.354, 2.309], [1.539, 5.442, 2.309], [-1.539, 2.177, 3.848], [3.079, 3.265, 3.848], [1.539, 6.531, 3.848], [0.0, 3.265, 3.848], [1.539, 2.177, 3.848], [0.0, 7.619, 3.848], [-1.539, 6.531, 3.848], [-3.079, 3.265, 3.848], [0.0, 4.353, 5.385], [-1.539, 1.088, 5.391], [-3.076, 4.36, 5.386], [1.538, 5.442, 5.382], [3.077, 4.36, 5.386], [-4.617, 5.442, 5.391], [0.0, 0.004, 5.391], [-1.538, 5.442, 5.382], [0.0, 3.246, 6.927], [-1.537, 6.54, 6.916], [1.537, 6.54, 6.916], [-3.073, 3.246, 6.931], [3.073, 3.247, 6.931], [0.0, 7.608, 6.931], [1.539, 2.169, 6.942], [-1.539, 2.169, 6.942], [0.0, 4.398, 8.412], [-1.54, 5.444, 8.406], [1.541, 5.445, 8.406], [4.614, 5.405, 8.429], [-4.614, 5.405, 8.429], [-3.056, 4.396, 8.407], [3.057, 4.396, 8.407], [0.0, 0.008, 8.461], [-1.639, 6.159, 10.256], [1.641, 6.161, 10.256], [-1.69, 1.364, 10.396], [1.691, 1.362, 10.396], [0.003, 3.66, 10.745], [-2.849, 3.676, 10.794], [2.851, 3.675, 10.794], [-0.001, 8.003, 10.789], [0.001, 1.603, 12.527], [0.002, 5.731, 12.577], [4.61, 3.663, 12.735], [-4.61, 3.663, 12.734], [-1.464, 3.671, 12.928], [1.467, 3.671, 12.929], [1.58, 5.846, 14.705], [1.577, 1.472, 14.706], [-1.575, 1.472, 14.705], [-1.578, 5.846, 14.705], [3.123, 3.654, 14.71], [-3.121, 3.654, 14.709], [4.692, 3.655, 16.742], [-1.48, 3.648, 16.712], [-4.69, 3.655, 16.742], [1.482, 3.648, 16.713], [0.001, 5.824, 16.723], [0.001, 1.477, 16.722], [1.592, 5.816, 18.717], [1.583, 1.474, 18.719], [-1.582, 1.474, 18.718], [-1.59, 5.817, 18.717], [3.077, 3.641, 18.766], [-3.075, 3.641, 18.766]]}}], "notes_on_the_results": {"notes": ["the search could add or remove atoms at the chemical potentials given, as if from a reservoir, and the interface energy includes what that gained; had the two crystals been their only source, with pure elements left over, the same cells would give 2.23 J/m², or less if those elements reacted in turn"]}, "run_times": ["structure search with the learned potential PET-MAD, 2 runs (150 to 171 atoms): 561 to 604 s each on 16 vCPUs (AMD EPYC).", "r²SCAN relaxation in our DFT code (150 atoms): 63 s on 16 vCPUs (AMD EPYC).", "r²SCAN single point in our DFT code (150 atoms): 255 s on 16 vCPUs (AMD EPYC)."]}